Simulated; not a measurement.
{"material": "amorphous Hf₂Si₂O₅N₂", "defect": "Ge in place of Si", "method": "These results are calculated by density functional theory, in the hybrid HSE06 unless a key names another functional. The film is modelled by 6 periodic cells, with no surface, which were chosen from 12 for a low energy, a wide gap and few dangling bonds. First the learned potential PET-MAD-S 1.6 quenched them from the melt at about 70 K/ps, with springs to keep hot anions from pairing. r²SCAN then aged each by keeping whichever of over 100 local disturbances lowered it, and r²SCAN+rVV10 relaxed it to zero stress. Plain r²SCAN then relaxed its atoms once more. Each site is a random Si atom of a cell. The film only relaxes about the defect, and isn't melted or annealed with it, so an impurity that was there during growth may be bonded otherwise. Our plane-wave PAW DFT code relaxed each charge at fixed volume and spin, first in r²SCAN (500 eV) from distorted starts and from the neighbouring charges' structures, and then in HSE06 (450 eV) from the best of those, at Γ. Spin–orbit coupling and zero-point motion are left out. Charged cells have Kumagai and Oba's correction, and vertical levels that of Gake et al., both in our own code, with the film's dielectric constants from perturbation theory in r²SCAN, at Γ in one to three of its cells.", "known_error": "In our tests, mostly on vacancies, H and main-group guests in oxides and nitrides, a site's thermodynamic level in HSE06 moved by 0.05 eV in VASP at the same structures (root mean square), by 0.2 in a cell four times as large, and by 0.2 with 60% more starts, which moved a mean of six sites by 0.1. Most hardly moved, and a few by 1 eV or more. Those starts moved HSE06's vertical levels by 0.4 eV, and formation energies in both HSE06 and r²SCAN by 0.2, apart from two sites in Si₃N₄. Where we compared them, HSE06's gaps of such cells lay from about 1.5 eV under measured ones (SiO₂ and AlN) to about 1 over (Nb₂O₅), so whether a level near an edge is in a real film's gap isn't settled.", "check_against_measurements": "We found no measured level of an identified defect in an amorphous nitride. In HSE06, eleven vertical levels in amorphous oxides were 0.9 eV from measured absorption, photoemission and detrapping energies (root mean square), which misses our bar of 0.6, though an absorption also has the attraction that these leave out. The error in a change was 1.2 eV, against 2.1 for predicting none. HSE06's thermodynamic levels in two silicate glasses failed against redox potentials in melts: under 80% of pairs were in order, and changes were worse than predicting none. A melt compensates each charge and these cells don't, and the errors follow the defect's charge, by about 1 eV for each unit.", "definitions": "A level is the Fermi level at which two relaxed charges are equal in energy, whatever barrier lies between them. A vertical level keeps the atoms of its first charge, and has no attraction between electron and hole. Each method's edges are its own highest filled and lowest empty levels of the same cell with nothing added. They can be tail states, and they and the film's own traps can lie on the miscoordinated atoms that a fast quench leaves. U is the level at which a charge gains an electron less that at which it loses one. It is given only at sites where every carrier is on or beside the defect, and the spin on the Ge changes in both steps with no bond between anions made or broken, so its mean needn't be the difference of the mean levels. A carrier counts as spread if under about half of it lies in a sphere of 15 atoms' volume. So small a cell can't hold a shallow, hydrogen-like state. A state with no unpaired electron is spin-restricted. Each method has its own state of each charge, which is the lowest that it found, except that one with a spread carrier has to be 0.7 eV lower to count, and one with a carrier trapped elsewhere 0.5 eV. Charges that weren't tried can be lower, as the film itself can trap further carriers. A bond is any contact within 0.45 Å of the covalent radii's sum that no third atom bridges at over 80°. Formation energies have the Fermi level at the method's own valence edge, and exchange atoms with Ge and Si. They leave out what the glass itself gained, where undoing the defect shows a gain. If the Ge held all the change, its formal valence would be the charge plus 4. An atom's spin or share is that in its Voronoi cell.", "charges_tried": ["+1", "0", "−1", "−2"], "site": "3 of 6", "place_angstrom": [4.5, 8.25, 3.76], "bonds_of_the_Si_that_was_there_in_r2scan": "O at 1.65, N at 1.68, N at 1.74, N at 1.77 Å", "the_host_cells_atoms_by_number_of_bonds_in_r2scan": {"Hf": {"5": 3, "6": 10, "7": 6, "8": 1}, "N": {"3": 8, "4": 12}, "O": {"2": 19, "3": 29, "4": 2}, "Si": {"4": 20}}, "structure_before_relaxing_made_from_the_r2scan_host": {"lattice_angstrom": [[11.173, -0.176, -0.069], [-0.179, 10.905, -0.076], [-0.07, -0.076, 11.481]], "positions_angstrom": {"Hf1": [9.82, 8.28, 0.69], "Hf2": [6.39, 10.63, 3.7], "Hf3": [3.21, 0.43, 2.74], "Hf4": [1.34, 8.07, 3.59], "Hf5": [1.79, 8.19, 10.33], "Hf6": [5.56, 7.29, 6.98], "Hf7": [5.02, 3.92, 2.46], "Hf8": [0.6, 6.17, 7.95], "Hf9": [10.5, 5.46, 2.31], "Hf10": [8.42, 5.91, 7.16], "Hf11": [3.77, 10.14, 5.66], "Hf12": [1.84, 3.45, 2.27], "Hf13": [9.34, 8.34, 8.86], "Hf14": [0.58, 10.73, 4.97], "Hf15": [7.4, 6.37, 3.82], "Hf16": [4.96, 10.08, 8.61], "Hf17": [9.96, 3.58, 8.81], "Hf18": [3.8, 6.68, 1.12], "Hf19": [6.39, 7.44, 10.22], "Hf20": [0.14, 4.32, 5.33], "N21": [3.0, 10.17, 9.88], "N22": [1.26, 10.11, 2.89], "N23": [10.41, 0.23, 6.31], "N24": [4.33, 10.01, 3.67], "N25": [6.77, 5.69, 5.77], "N26": [5.77, 7.52, 0.62], "N27": [3.21, 7.57, 2.92], "N28": [-0.15, 3.75, 3.24], "N29": [8.05, 8.77, 10.76], "N30": [10.16, 4.67, 6.95], "N31": [0.41, 4.94, 9.56], "N32": [5.6, 9.84, 10.6], "N33": [5.9, 3.23, 7.0], "N34": [0.13, 6.4, 4.53], "N35": [2.65, 0.86, 4.87], "N36": [6.21, 8.26, 3.45], "N37": [6.58, 3.26, 1.05], "N38": [10.32, 7.41, 7.2], "N39": [2.17, 6.42, 11.23], "N40": [5.38, 3.5, 9.83], "O41": [4.33, 7.89, 5.35], "O42": [5.39, 3.59, 4.41], "O43": [4.85, 5.0, 0.46], "O44": [5.8, 5.7, 2.91], "O45": [6.05, 0.85, 8.27], "O46": [3.55, 0.02, 7.58], "O47": [10.53, 1.79, 8.65], "O48": [4.35, 5.33, 6.32], "O49": [3.27, 4.53, 8.61], "O50": [7.12, 5.39, 10.91], "O51": [9.33, 2.32, 4.76], "O52": [8.28, 7.71, 2.04], "O53": [7.72, 0.86, 0.13], "O54": [3.26, 2.95, 6.56], "O55": [5.73, 0.74, 5.55], "O56": [3.17, 4.92, 2.18], "O57": [9.19, 3.77, 10.67], "O58": [1.89, 7.54, 8.53], "O59": [3.61, 2.39, 2.49], "O60": [2.57, 3.73, 10.94], "O61": [8.31, -0.14, 4.65], "O62": [9.6, 10.22, 8.66], "O63": [3.36, 8.66, 0.29], "O64": [2.17, 3.65, 4.31], "O65": [8.97, 2.17, 2.0], "O66": [6.62, 1.28, 2.65], "O67": [8.96, 6.23, 9.4], "O68": [0.69, 4.64, 0.92], "O69": [8.75, 5.17, 3.04], "O70": [10.76, 0.79, 3.36], "O71": [9.62, 6.13, 0.47], "O72": [10.89, 8.16, 10.39], "O73": [1.35, 1.44, 1.63], "O74": [0.79, 2.49, 5.97], "O75": [1.96, 9.22, 5.37], "O76": [1.73, 5.15, 6.59], "O77": [4.94, 7.91, 8.85], "O78": [6.12, 5.7, 8.39], "O79": [7.99, 1.48, 6.75], "O80": [5.44, 9.36, 6.83], "O81": [8.77, 7.02, 5.28], "O82": [7.54, 7.78, 7.85], "O83": [10.33, 10.18, 1.06], "O84": [6.92, 9.84, 1.54], "O85": [10.72, 8.76, 4.64], "O86": [3.07, 1.92, 9.27], "O87": [7.95, 4.03, 8.35], "O88": [1.12, 0.15, 8.35], "O89": [0.06, 7.61, 2.02], "O90": [4.17, 0.23, 1.01], "Si91": [2.61, 0.43, 8.86], "Si92": [5.66, 4.38, 5.75], "Si93": [6.31, 4.06, 8.46], "Si94": [2.3, 2.42, 5.38], "Si95": [6.02, 4.16, 11.29], "Si96": [10.72, 0.36, 7.96], "Si97": [0.38, 0.22, 2.14], "Si98": [9.03, 0.92, 5.64], "Si99": [1.39, 4.95, 10.96], "Si100": [10.34, 7.39, 5.42], "Si101": [8.78, 5.3, 10.76], "Si102": [3.14, 4.48, 7.02], "Si103": [9.96, 2.28, 3.25], "Si104": [7.15, 10.2, -0.09], "Si105": [4.07, 10.05, -0.21], "Si106": [6.72, 8.21, 1.81], "Si107": [7.47, 1.9, 1.4], "Si108": [3.61, 3.38, 9.73], "Si109": [6.37, 1.56, 6.84], "Ge110": [4.5, 8.25, 3.76]}}, "gap_in_hse06_ev": 4.3, "gap_in_r2scan_ev": 3.34, "levels": [{"charges": "+1/0", "above_valence_edge_in_hse06_ev": 0.53, "below_conduction_edge_in_hse06_ev": 3.77, "above_valence_edge_in_r2scan_ev": -0.01, "notes_on_hse06": ["Here the spin changes on the atoms beside the Ge, and hardly on the Ge itself."]}, {"charges": "0/−1", "above_valence_edge_in_hse06_ev": 4.29, "below_conduction_edge_in_hse06_ev": 0.01, "above_valence_edge_in_r2scan_ev": 3.5}, {"charges": "−1/−2", "above_valence_edge_in_hse06_ev": 2.49, "below_conduction_edge_in_hse06_ev": 1.81, "above_valence_edge_in_r2scan_ev": 1.93}, {"charges": "0/−2", "above_valence_edge_in_hse06_ev": 3.39, "below_conduction_edge_in_hse06_ev": 0.91, "above_valence_edge_in_r2scan_ev": 2.72}], "vertical_levels": [{"from_charge": "+1", "to_charge": "0", "above_valence_edge_in_hse06_ev": 1.61, "below_conduction_edge_in_hse06_ev": 2.69}, {"from_charge": "−1", "to_charge": "0", "above_valence_edge_in_hse06_ev": 3.02, "below_conduction_edge_in_hse06_ev": 1.28}], "u_by_charge_in_hse06_ev": {"−1": -1.8}, "states_in_hse06": [{"charge": "+1", "unpaired_electrons": 1, "carriers": "on or beside the defect", "lowest_of_the_charges_tried_at_fermi_levels": "below 0.53 eV", "formation_energy_in_r2scan_ev": 2.98, "correction_included_in_hse06_ev": 0.19, "bonds_of_the_added_Ge": "O at 1.75, N at 1.81, N at 1.83, N at 1.88 Å", "atoms_with_most_spin": [{"atom": "N27", "spin": 0.83, "from_the_added_atom_angstrom": 1.8, "bonds": "Ge at 1.83, Hf at 2.16, Hf at 2.19 Å"}], "other_minima": [{"uncorrected_energy_over_this_in_hse06_ev": -0.38, "unpaired_electrons": 1, "carriers": "some trapped elsewhere in the film"}, {"uncorrected_energy_over_this_in_hse06_ev": 0.77, "unpaired_electrons": 1}], "unpaired_electrons_tried_in_either_method": [1], "starts": {"HSE06": 4, "r²SCAN": 9}, "largest_force_ev_per_angstrom": 0.014, "relaxed_positions_of_atoms_that_moved_over_0.15_angstrom": {"Hf4": [1.18, 8.11, 3.66], "N36": [6.37, 8.29, 3.48], "O41": [4.22, 7.79, 5.43], "O44": [5.7, 5.81, 2.98]}}, {"charge": "0", "unpaired_electrons": 0, "lowest_of_the_charges_tried_at_fermi_levels": "above 0.53 eV and below 3.39 eV", "formation_energy_in_r2scan_ev": 2.97, "bonds_of_the_added_Ge": "N at 1.77, O at 1.78, N at 1.83, N at 1.89 Å", "unpaired_electrons_tried_in_either_method": [0], "starts": {"HSE06": 1, "r²SCAN": 9}, "largest_force_ev_per_angstrom": 0.034}, {"charge": "−1", "unpaired_electrons": 1, "carriers": "on or beside the defect", "formation_energy_in_r2scan_ev": 6.48, "correction_included_in_hse06_ev": 0.08, "bonds_of_the_added_Ge": "O at 1.83, N at 1.87, N at 1.93, N at 1.95 Å", "atoms_with_most_spin": [{"atom": "Ge110", "spin": 0.25}, {"atom": "N27", "spin": 0.15, "from_the_added_atom_angstrom": 1.9, "bonds": "Ge at 1.87, Hf at 1.96, Hf at 2.08 Å"}, {"atom": "N36", "spin": 0.12, "from_the_added_atom_angstrom": 2.0, "bonds": "Si at 1.74, Ge at 1.95, Hf at 2.20, Hf at 2.29 Å"}], "other_minima": [{"uncorrected_energy_over_this_in_hse06_ev": -0.35, "unpaired_electrons": 1, "carriers": "some trapped elsewhere in the film"}], "unpaired_electrons_tried_in_either_method": [1], "starts": {"HSE06": 2, "r²SCAN": 13}, "largest_force_ev_per_angstrom": 0.042, "relaxed_positions_of_atoms_that_moved_over_0.15_angstrom": {"N27": [2.9, 7.35, 2.93], "N36": [6.43, 8.33, 3.53], "Ge110": [4.49, 8.1, 3.56]}}, {"charge": "−2", "unpaired_electrons": 0, "carriers": "on or beside the defect", "lowest_of_the_charges_tried_at_fermi_levels": "above 3.39 eV", "formation_energy_in_r2scan_ev": 8.41, "correction_included_in_hse06_ev": 0.17, "bonds_of_the_added_Ge": "O at 1.84, N at 1.90, N at 1.98, Hf at 2.95, Hf at 3.31 Å", "unpaired_electrons_tried_in_either_method": [0, 2], "starts": {"HSE06": 1, "r²SCAN": 21}, "largest_force_ev_per_angstrom": 0.027, "relaxed_positions_of_atoms_that_moved_over_0.15_angstrom": {"Hf4": [1.17, 7.85, 3.69], "Hf7": [5.31, 3.63, 2.65], "Hf8": [0.63, 6.27, 7.72], "Hf9": [10.89, 5.48, 1.97], "Hf11": [3.75, 9.99, 5.67], "Hf12": [2.02, 3.59, 2.27], "Hf13": [9.16, 8.38, 8.94], "Hf15": [7.68, 6.34, 3.82], "Hf17": [10.07, 3.63, 8.73], "Hf18": [3.53, 6.61, 1.26], "Hf19": [6.0, 7.34, 10.6], "Hf20": [0.2, 4.5, 5.2], "N26": [5.49, 7.67, 1.03], "N27": [1.69, 6.16, 2.64], "N28": [-0.03, 3.75, 3.12], "N29": [7.88, 8.73, 10.87], "N31": [0.56, 4.93, 9.35], "N32": [5.45, 9.72, 10.74], "N34": [0.33, 6.66, 5.22], "N36": [6.36, 8.29, 3.69], "N37": [6.52, 3.36, 0.94], "N38": [10.25, 7.55, 7.37], "O41": [4.2, 7.83, 5.46], "O42": [5.58, 3.37, 4.57], "O43": [4.95, 5.64, -0.24], "O44": [6.22, 5.39, 2.95], "O45": [6.11, 0.7, 8.3], "O48": [4.45, 5.23, 6.26], "O49": [3.44, 4.46, 8.54], "O50": [7.24, 5.48, 10.96], "O53": [7.57, 0.84, 0.15], "O56": [3.76, 4.7, 1.9], "O57": [9.31, 3.85, 10.61], "O60": [2.75, 3.75, 10.84], "O63": [3.09, 8.71, 0.45], "O66": [6.52, 1.47, 2.63], "O68": [0.78, 4.39, 0.66], "O69": [9.3, 5.41, 3.24], "O71": [9.74, 6.22, 0.36], "O74": [0.76, 2.68, 5.92], "O89": [-0.3, 7.78, 2.26], "Si92": [5.81, 4.31, 5.83], "Si95": [5.99, 4.36, 11.22], "Si99": [1.48, 4.88, 10.77], "Si100": [10.31, 7.58, 5.66], "Si104": [7.01, 10.15, 0.0], "Si105": [3.91, 10.02, -0.11], "Si106": [6.67, 8.27, 2.02], "Si108": [3.75, 3.32, 9.65], "Ge110": [4.48, 8.04, 3.65]}}]}